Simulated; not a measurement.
{"formula": "Ba2AgZn3", "space_group": "Fmmm", "property": "relaxed structure and formation energy", "method": {"name": "r²SCAN", "program": "dft", "known_error": "On alloys and other crystals with few anions or none in our tests, it missed measured formation enthalpies by 0.05 eV per atom and volumes by 1.5% on average. Its competing phases and elements may have used any of our builds. Put on one zero, their energies agreed within 0.13 meV per atom in nine of ten, but about one magnetic run in fifty ended in another state."}, "notes": ["A learned potential took the relaxation's first steps, and DFT finished it. No distortion of lower symmetry was looked for, except any that an order of spins or orbitals brings, so the crystal may be unstable against one.", "The hull is built from a list of measured and predicted phases of these elements, in the same method. Most of those were relaxed by a learned potential and then loosely by DFT, which in a few left the potential's cell as it was.", "In our tests the cohesive energies of 22 transition metals missed by 0.4 eV per atom on average, and a compound carries its elements' errors in proportion.", "The states at the Fermi level are averaged over about 0.1 eV.", "A label such as Ba1 counts that element's sites, in the structure's order.", "The formation energy is relative to bcc Ba, fcc Ag and hcp Zn.", "Our list of phases has no other structure of this formula, so none was compared."], "structure": {"cell": {"a": 9.163, "b": 9.318, "c": 16.096}, "sites": [["Ba", "8f", 0.25, 0.25, 0.25], ["Ba", "8g", 0.242, 0, 0], ["Ag", "8i", 0, 0, 0.1676], ["Zn", "8i", 0, 0, 0.3366], ["Zn", "16m", 0, 0.2443, 0.4177]], "relaxed_in": "r²SCAN", "before_relaxation": {"source": "a calculated one from the Alexandria database", "space_group": "Fmmm", "cell": {"a": 9.131, "b": 9.478, "c": 16.284}, "sites": [["Ba", "8f", 0.25, 0.25, 0.25], ["Ba", "8g", 0.2437, 0, 0], ["Ag", "8i", 0, 0, 0.1673], ["Zn", "8i", 0, 0, 0.3363], ["Zn", "16m", 0, 0.2461, 0.4174]]}}, "values": {"formation_energy_eV_per_atom": -0.225, "energy_above_hull_meV_per_atom": 27, "cohesive_energy_eV_per_atom": 2.12, "band_gap_eV": 0.0, "states_at_fermi_level_per_eV_per_atom": 0.62, "unenhanced_sommerfeld_coefficient_mJ_per_K2_per_mol_of_atoms": 1.47, "density_g_per_cm3": 5.59, "volume_Å3_per_atom": 28.63, "magnetic_order": "none", "dimensions_of_bonding": 3, "is_polar": false, "nearest_neighbours_Å": {"Zn–Zn": 2.62, "Ag–Zn": 2.72, "Ba–Ag": 3.49}, "neighbours": {"Ba1": "4 Ag at 3.53 Å and 8 Zn (4 at 3.54 and 4 at 3.55 Å)", "Ba2": "2 Ag at 3.49 Å and 10 Zn (4 at 3.51 and 6 at 3.54 Å)", "Ag": "3 Zn (1 at 2.72 and 2 at 2.75 Å) and 6 Ba (2 at 3.49 and 4 at 3.53 Å)", "Zn1": "2 Zn at 2.62 Å, 1 Ag at 2.72 Å and 6 Ba (2 at 3.54 and 4 at 3.55 Å)", "Zn2": "2 Zn at 2.62 and 2.65 Å, 1 Ag at 2.75 Å and 6 Ba (2 at 3.51 and 4 at 3.54 Å)"}, "lowest_mixture_of_other_formulas": [{"formula": "BaZn5", "space_group": "Cmcm", "share_of_atoms": 0.429, "formation_energy_eV_per_atom": -0.26, "structure_is_from": "the Materials Project"}, {"formula": "BaAg", "space_group": "Pnma", "share_of_atoms": 0.333, "formation_energy_eV_per_atom": -0.267, "structure_is_from": "the Materials Project"}, {"formula": "Ba2Zn3", "space_group": "Immm", "share_of_atoms": 0.238, "formation_energy_eV_per_atom": -0.215, "structure_is_from": "Alexandria"}], "energy_above_that_mixture_meV_per_atom": 27}, "notes_on_the_results": {"notes": ["The relaxed crystal is itself among the listed phases, one from Alexandria.", "No lower state came from starting with parallel spins."]}, "run_times": {"relaxation_and_ground_state": ["The learned potential PET-MAD, first guess at the structure, which DFT may not use (12 atoms): 17 s on 4 vCPUs (AMD EPYC).", "r²SCAN single point, 2 runs (12 atoms): 15 s (128 k-points, light settings) and 25 s (32 k-points, spin-polarised) on 4 vCPUs (AMD EPYC).", "r²SCAN single point, 3 runs (12 atoms): from 8 s to 13 s (both of those: 128 k-points, spin-polarised, light settings) on 16 vCPUs (AMD EPYC), summing to 32 s.", "r²SCAN relaxation (12 atoms, 128 k-points, 5 steps): 14 s on 16 vCPUs (AMD EPYC).", "r²SCAN single point with band energies (12 atoms, 147 k-points, bands at 110 k-points): 17 s on 16 vCPUs (AMD EPYC).", "Together these used 21 vCPU-minutes."]}}